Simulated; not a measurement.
{"formula": "SrCuAs2O7", "space_group": "P2_1/c", "property": "dielectric response", "method": {"name": "r²SCAN finite displacements for the vibrations and the Born charges, by forces and Berry phases, and HSE06 perturbation theory for the electronic permittivity, at 0 K, in its magnetic order", "program": "dft", "known_error": "In our tests of this method on magnetic insulators in which HSE06 gave a value, most of them with a U, the electronic permittivity was typically 5% from the measured one (12 crystals, whose mean errors reached 10%), and the static one typically 7% (15, many measured at room temperature, whose mean errors reached 21%)."}, "notes": ["Perturbation theory here doesn't take r²SCAN with spin, so the electronic permittivity is HSE06's, on the same structure.", "The indices and the reflectance, at normal incidence, hold well below the gap and above the vibrations, and the polarisability is by Clausius and Mossotti's relation. A single permittivity is a mean over directions, and the single index and the reflectance follow from the mean electronic permittivity. The principal indices are listed lowest first, and the birefringence is their spread.", "Tensors have x along a and y in the plane of a and b, and a Born tensor is that of the atom at its site's listed position, with a row for each direction of the field. An element's sites are numbered in the structure's order.", "The listed frequencies are harmonic, at Γ and transverse, with each degenerate set given once. Stability away from Γ wasn't calculated.", "The remaining notes are on the crystal's structure and ground state.", "r²SCAN can choose the wrong magnetic order, or give one to a crystal that really has none."], "caution": "The crystal's structure or ground state is in some doubt; see the notes after the results.", "structure": {"cell": {"a": 5.603, "b": 8.278, "c": 13.851, "beta": 111.9}, "sites": [["Sr", "4e", 0.0055, 0.1608, 0.216], ["Cu", "4e", 0.3228, 0.6392, 0.6188], ["As", "4e", 0.3311, 0.1864, 0.0059], ["As", "4e", 0.4045, 0.0296, 0.6571], ["O", "4e", 0.0977, 0.1619, 0.8909], ["O", "4e", 0.1589, 0.0512, 0.6951], ["O", "4e", 0.2778, 0.0955, 0.1056], ["O", "4e", 0.3144, 0.1057, 0.5311], ["O", "4e", 0.3274, 0.627, 0.7655], ["O", "4e", 0.3604, 0.6508, 0.4819], ["O", "4e", 0.4961, 0.1599, 0.3472]], "relaxed_in": "r²SCAN", "starting_structure": "a calculated one from the Materials Project"}, "values": {"static_permittivity": 8.02, "electronic_permittivity": 3.08, "ionic_permittivity": 4.94, "refractive_index": 1.76, "principal_refractive_indices": [1.715, 1.772, 1.779], "birefringence": 0.064, "reflectance_below_the_gap": 0.075, "electronic_polarisability_Å3_per_formula_unit": 14.6, "static_permittivity_tensor": [[7.38, 0, 0.11], [0, 8.45, 0], [0.11, 0, 8.22]], "electronic_permittivity_tensor": [[2.98, 0, -0.08], [0, 3.16, 0], [-0.08, 0, 3.1]], "born_charges_e": [{"site": "Sr", "mean": 2.65, "tensor": [[2.84, 0.15, -0.02], [-0.07, 2.51, 0.15], [-0.07, 0.3, 2.59]]}, {"site": "Cu", "mean": 2.02, "tensor": [[1.74, 0.08, -0.41], [0.35, 2.23, 0.15], [-0.17, 0.34, 2.08]]}, {"site": "As1", "mean": 3.61, "tensor": [[3.43, -0.24, 0.12], [0.16, 4.01, -0.43], [-0.76, 0.78, 3.41]]}, {"site": "As2", "mean": 3.61, "tensor": [[2.93, -0.06, -0.21], [-0.31, 4.14, -0.85], [0.2, 0.31, 3.74]]}, {"site": "O1", "mean": -1.66, "tensor": [[-1.76, -0.03, -0.37], [-0.14, -1.28, 0.06], [-0.34, -0.04, -1.95]]}, {"site": "O2", "mean": -1.65, "tensor": [[-2.02, 0.03, 0.37], [0.03, -1.64, 0.12], [0.31, -0.04, -1.3]]}, {"site": "O3", "mean": -1.69, "tensor": [[-1.42, -0.09, 0.39], [-0.21, -2.02, 0.53], [0.5, 0.3, -1.63]]}, {"site": "O4", "mean": -1.84, "tensor": [[-0.91, -0.25, 0.19], [-0.18, -2.54, 1.01], [0.22, 1.04, -2.09]]}, {"site": "O5", "mean": -1.74, "tensor": [[-1.54, 0.28, -0.1], [0.28, -1.58, 0.23], [-0.32, 0.34, -2.1]]}, {"site": "O6", "mean": -1.65, "tensor": [[-2.1, -0.25, 0.08], [-0.14, -1.22, -0.06], [0.48, 0.17, -1.63]]}, {"site": "O7", "mean": -1.65, "tensor": [[-1.19, 0.17, -0.04], [0.27, -2.62, -0.12], [-0.05, -0.41, -1.13]]}], "infrared_active_frequencies_cm-1": [76, 79, 89, 95, 99, 114, 117, 123, 130, 132, 139, 149, 150, 152, 156, 162, 180, 187, 197, 198, 212, 213, 227, 233, 257, 263, 268, 276, 288, 291, 298, 299, 311, 322, 324, 354, 357, 375, 394, 397, 417, 441, 464, 478, 480, 490, 502, 567, 574, 758, 768, 790, 791, 808, 814, 837, 848, 874, 880, 889, 897, 905, 918], "permittivity_that_each_adds": [0.01, 0.09, 0.29, 0.04, 0.48, 0.03, 0.1, 0.02, 0.22, 0.0, 0.01, 0.0, 0.64, 0.02, 0.02, 0.3, 0.03, 0.12, 0.01, 0.1, 0.06, 0.0, 0.0, 0.09, 0.03, 0.23, 0.01, 0.1, 0.0, 0.08, 0.02, 0.08, 0.07, 0.0, 0.02, 0.1, 0.16, 0.28, 0.06, 0.0, 0.24, 0.03, 0.02, 0.02, 0.0, 0.04, 0.06, 0.02, 0.03, 0.08, 0.08, 0.04, 0.05, 0.05, 0.1, 0.03, 0.0, 0.02, 0.03, 0.02, 0.01, 0.02, 0.0], "other_optical_frequencies_cm-1": [58, 68, 85, 93, 98, 99, 103, 113, 114, 115, 122, 125, 126, 137, 149, 155, 159, 160, 170, 171, 186, 191, 195, 211, 219, 221, 246, 247, 259, 274, 277, 282, 309, 316, 328, 331, 351, 352, 375, 379, 382, 395, 399, 428, 446, 459, 470, 473, 496, 507, 590, 590, 753, 758, 781, 788, 811, 815, 818, 841, 875, 880, 889, 890, 901, 901], "highest_polar_longitudinal_frequency_cm-1": 932}, "ground_state": {"method": "r²SCAN", "program": "dft", "energy_above_hull_meV_per_atom": 0, "magnetic_order": "antiferromagnetic"}, "notes_on_the_results": {"notes": ["Of the 4.94 that the ions add to the mean permittivity, 0.64 comes from the vibration at 150 cm⁻¹ (kinetic energy 41% Cu, 30% O, 15% As and 14% Sr) and 0.48 from that at 99 cm⁻¹ (61% Sr, 15% As, 13% Cu and 11% O). The lowest vibration that adds 0.1 or more is at 89 cm⁻¹ (54% Sr, 21% O and 17% As), and adds 0.29. The polar vibrations' mean frequency, weighted by what each adds and taken over inverse squares, is 163 cm⁻¹. That leaves out those under 89 cm⁻¹, which together add only 0.10.", "The lowest optical vibration's kinetic energy is 47% Sr, 26% As and 18% O, and the highest one's 79% O and 21% As.", "The structure's symmetry forbids piezoelectricity.", "For comparison, the crystal was relaxed again and calculated wholly in PBEsol, with a U of 7 eV on Cu. Its volume there is 0.5% smaller. Its gap on the k-mesh is then 2.28 eV. That gives a mean electronic permittivity of 3.59 and a static one of 9.07, with the lowest vibration at 54 cm⁻¹. That relaxation, and any run in PBEsol with phonons or Berry phases, count in this record's times, but not in its values.", "The remaining notes are on the crystal's structure and ground state.", "Without a U, the gap in r²SCAN of a compound with moments on an open d shell can be several times too narrow."]}, "run_times": {"this_property": ["r²SCAN finite-difference Γ-point phonons with their ground state (44 atoms, 30 k-points, spin-polarised): 2.0 h on 16 vCPUs (Intel Xeon).", "r²SCAN single point with Berry-phase polarisation, 67 runs (44 atoms, 60 k-points, spin-polarised): 50 s to 4.4 min each on 16 vCPUs, summing to 2.7 h.", "HSE06 single point (44 atoms, 12 k-points, spin-polarised): 2.1 min on 16 vCPUs (AMD EPYC).", "HSE06 DFPT permittivity and Born charges with their ground state (44 atoms, 12 k-points, further k-points of its own for the field's response, spin-polarised): 34 min on 32 vCPUs (Intel Xeon).", "PBEsol+U single point, 3 runs (44 atoms, spin-polarised): from 13 s (16 k-points) to 64 s (72 k-points) on 16 vCPUs, summing to 1.9 min.", "PBEsol+U search for the lowest filling of the orbitals (44 atoms, 6 k-points, spin-polarised, light settings): 58 s on 4 vCPUs (Intel Xeon).", "PBEsol+U relaxation (44 atoms, 16 k-points, spin-polarised, 6 steps): 1.8 min on 16 vCPUs (Intel Xeon).", "PBEsol+U single point with band energies, 2 runs (44 atoms, 72 k-points, spin-polarised): 91 s (bands at 56 k-points) and 2.1 min (bands at 25 k-points) on 16 vCPUs (Intel Xeon).", "PBEsol+U DFPT Γ-point phonons, permittivity and Born charges with their ground state (44 atoms, 30 k-points, further k-points of its own for the field's response, spin-polarised): 57 min on 16 vCPUs (Intel Xeon).", "Together these used 111 vCPU-hours."]}}